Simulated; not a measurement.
{"formula": "Sr2(CN2)F2", "space_group": "P-3m1", "property": "refractive index and optical absorption", "method": {"name": "r²SCAN by independent particles, moved to HSE06's gap, without excitons, local fields, phonons or spin–orbit coupling", "program": "dft", "known_error": "In our tests on 54 crystals with direct gaps over 1.2 eV, it missed the refractive index measured below the gap by 3% on average, while Abbe numbers were about a quarter too high, and absorption near the edge was often only half the measured."}, "notes": ["Local fields, which are strong in a molecule or a molecular ion, would lower the index most along its bonds, and can halve the birefringence.", "The onsets rest on HSE06's gap, which is too narrow in such halides, and leave out excitons, which lower a real edge and so take back part of that error. In our tests on five, that gap lay from 1.5 eV under the measured edge of absorption to 0.3 above it.", "The remaining notes are on the crystal's structure and ground state.", "The gap in r²SCAN is typically 20 to 30% too narrow, by our tests."], "structure": {"cell": {"a": 4.032, "c": 8.355}, "sites": [["Sr", "2d", "1/3", "2/3", 0.2963], ["C", "1a", 0, 0, 0], ["N", "2c", 0, 0, 0.1472], ["F", "2d", "1/3", "2/3", 0.5962]], "relaxed_in": "r²SCAN", "starting_structure": "a calculated one, made by putting other elements into a structure from the Materials Project or the Crystallography Open Database and relaxing it with the learned potential PET-OMat"}, "values": {"refractive_index_at_long_wavelengths": 1.64, "electronic_permittivity": 2.7, "refractive_index_at_589_nm": 1.67, "refractive_index_at_589_nm_by_polarisation": {"across c": 1.55, "along c": 1.87}, "birefringence_at_long_wavelengths": 0.294, "birefringence_at_589_nm": 0.319, "abbe_number": 44, "onset_of_direct_absorption_at_1_per_μm_eV": 6.36, "onset_above_band_gap_eV": 1.36, "onset_of_direct_absorption_at_10_per_μm_eV": 6.53, "direct_absorption_at_589_nm_per_μm": 0, "efficiency_of_an_ideal_solar_cell_0.5_μm_thick_by_direct_absorption_percent": 0.0}, "ground_state": {"method": "r²SCAN", "program": "dft", "energy_above_hull_meV_per_atom": 7, "magnetic_order": "none"}, "notes_on_the_results": {"notes": ["Every transition is moved up by 0.88 eV, which makes the least direct gap 5.00 eV, as in HSE06. That is also its band gap.", "The transition across r²SCAN's least direct gap, at Γ, is forbidden or nearly so: its Kane energy 2|p|²/m is under 0.01 eV. The first transition at that point whose mean Kane energy is 1 eV or more lies 2.47 eV higher.", "Direct absorption that is under 1 per μm, but can still matter in a thick piece, begins at the least direct gap of 5.00 eV.", "The polarisations' onsets lie close together: their spread, from where one reaches 1 per μm to where all do, is 0.04 eV.", "Up to 12 eV, the mean ε₂, smoothed, has peaks of 1.6 at 6.7 eV, 6.0 at 7.5 eV, 1.7 at 9.2 eV and 2.6 at 11.2 eV."]}, "run_times": {"this_property": ["HSE06 single point with band energies (7 atoms, 75 k-points, bands at 5 k-points): 9 s on 16 vCPUs (AMD EPYC).", "r²SCAN single point with independent-particle optics, 2 runs (7 atoms, 196 k-points): 5 s (1 k-point for the optics, 24 empty bands) and 2.1 min (35 empty bands) on 4 vCPUs (AMD EPYC).", "Together these used 11 vCPU-minutes."]}}